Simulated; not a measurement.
{"formula": "GdAgO2", "space_group": "P6_3/mmc", "property": "electric field gradients and quadrupole couplings", "method": {"name": "r²SCAN", "program": "dft", "known_error": "In our tests on 74 crystals, none a known magnet or with a U, 83 quadrupole couplings lay typically 10% from the measured ones, but small ones can be far off, and in four salts with nearly degenerate d orbitals Fe's Mössbauer splittings were mostly 1.6 to 3 times too large."}, "notes": ["The gradients are for atoms at rest. Vzz is the tensor's principal value of largest size. A coupling is the size of eQVzz/h, for the isotope's tabulated quadrupole moment Q (Stone, IAEA, INDC(NDS)-0833, 2021).", "Spin–orbit coupling is left out, which can move the gradients at and beside Gd. In our tests it moved some heavy elements' by next to nothing, and Bi's in Bi₂Se₃ by over half.", "The gradient at Gd is less sure than the known error says: in our tests on three metals, Gd's was 0.4 to 1.6 times the measured one.", "The gradients are those of the magnetic state, whose order, uneven filling of the orbitals or slight distortion can give a site a gradient or an asymmetry that the structure's symmetry forbids. Where it makes a site's atoms differ, the largest is given. An NQR line leaves out the hyperfine field of that order, which would split it.", "The remaining notes are on the crystal's structure and ground state.", "The gap in r²SCAN is typically 20 to 30% too narrow, by our tests.", "r²SCAN can choose the wrong magnetic order, or give one to a crystal that really has none."], "structure": {"cell": {"a": 3.58, "c": 12.41}, "sites": [["Ag", "2c", "1/3", "2/3", 0.25], ["Gd", "2a", 0, 0, 0], ["O", "4f", "1/3", "2/3", 0.0845]], "relaxed_in": "r²SCAN", "starting_structure": "a calculated one from the Open Quantum Materials Database"}, "values": {"sites": {"Ag": {"Vzz_1e21_V_per_m2": -20.9, "asymmetry": 0.0}, "Gd": {"Vzz_1e21_V_per_m2": 24.5, "asymmetry": 0.0, "isotope": "155Gd", "quadrupole_coupling_size_MHz": 753, "highest_NQR_line_MHz": 376}, "O": {"Vzz_1e21_V_per_m2": 6.27, "asymmetry": 0.0, "Vzz_axis": "along c (towards a neighbouring Ag)", "isotope": "17O", "quadrupole_coupling_size_MHz": 3.88, "highest_NQR_line_MHz": 1.16}}}, "ground_state": {"method": "r²SCAN", "program": "dft", "energy_above_hull_meV_per_atom": 4, "magnetic_order": "antiferromagnetic"}, "notes_on_the_results": {"notes": ["By Löwdin's projections, O's p orbital along the axis of Vzz holds 1.60 electrons, and the two across it 1.72 each on average. These counts move charge from anions to cations, so they compare only between sites with like neighbours, and to about 0.03 electron. In our tests an imbalance of under 0.2 electron followed the gradient poorly."]}, "run_times": {"this_property": ["r²SCAN single point with electric field gradients (16 atoms, 162 k-points, spin-polarised): 25 s on 16 vCPUs (Intel Xeon).", "r²SCAN single point (16 atoms, 162 k-points, spin-polarised): 37 s on 16 vCPUs (Intel Xeon).", "Together these used 17 vCPU-minutes."]}}